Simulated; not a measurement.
{"formula": "LaAu2", "space_group": "P6/mmm", "property": "phonon-limited electrical resistivity", "method": {"name": "An attempt at harmonic phonons and their coupling to the electrons by linear response in PBEsol, with spin–orbit coupling", "program": "dft", "known_error": "In our tests on 16 heavy metals it gave 0.6 to 1.3 times the measured resistivities, and typically 0.85 times."}, "notes": ["The second relaxation has no spin–orbit coupling.", "It's in PBEsol since we don't run r²SCAN's linear response with spin–orbit coupling."], "structure": {"cell": {"a": 4.757, "c": 3.721}, "sites": [["La", "1a", 0, 0, 0], ["Au", "2d", "1/3", "2/3", 0.5]], "relaxed_in": "r²SCAN", "starting_structure": "a calculated one from the Materials Project"}, "values": {"resistivity_300K_microohm_cm": null}, "ground_state": {"method": "r²SCAN", "program": "dft", "energy_above_hull_meV_per_atom": 0, "magnetic_order": "none"}, "notes_on_the_results": {"notes": ["No value is given. In PBEsol it has an imaginary harmonic phonon, of 2.3i meV at q = (0.5, 0, 0.4) in the reciprocal axes of the cell that is given. The crystal may distort, or be held by its atoms' own motion, or the functional may be wrong. A mode this small can also come from too few k-points. In that phonon, Au has 67% of the atoms' mean square displacement and La 33%. That displacement is 67% along c and 33% in the plane of a and b. Of the mean square motion between Au and its nearest neighbours (Au), nearly all is across the bonds. The interpolated phonons have a larger imaginary one, of 3.1i meV, which may be a real instability or the interpolation's fault. There were 2 runs, in which the phonons' mesh, the k-points and the Fermi surface's mesh stood for supercells of the following widths. At 14, 28 and 85 Å, a calculated phonon was imaginary, at 0.7i meV. At 18, 36 and 108 Å, a calculated phonon was imaginary, at 2.3i meV. For the linear response, the crystal was first relaxed again in PBEsol, where its volume is 4.4% smaller and its cell's proportions change by 3%.", "The remaining notes are on the crystal's structure and ground state.", "The crystal's relaxation began in space group Imma with 6 atoms in the primitive cell, and ended within 0.03 Å of the higher symmetry of space group P6/mmm."]}, "run_times": {"this_property": ["PBEsol single point (3 atoms, 150 k-points): 3 s on 4 vCPUs (AMD EPYC).", "PBEsol relaxation, 2 runs (3 atoms, 6 steps): 5 s (640 k-points) and 12 s (3,724 k-points) on 4 vCPUs (AMD EPYC).", "PBEsol+SOC DFPT electron–phonon coupling with its ground state, Boltzmann resistivity and Eliashberg equations, completed despite an imaginary phonon, 2 runs (3 atoms): 5.1 min (288 k-points, 36-point q-mesh, 7,776-point fine k- and q-mesh) and 9.5 min (640 k-points, 80-point q-mesh, 17,280-point fine k- and q-mesh) on 60 vCPUs (Intel Xeon).", "Together these used 15 vCPU-hours."]}}